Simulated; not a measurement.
{"formula": "Ca3Rh2H12", "space_group": "P-3m1", "property": "relaxed structure and formation energy", "method": {"name": "r²SCAN", "program": "dft", "known_error": "On compounds other than oxides and halides in our tests, it missed measured formation enthalpies by 0.06 eV per atom and volumes by 1.6% on average. Its competing phases and elements may have used any of our builds. Put on one zero, their energies agreed within 0.13 meV per atom in nine of ten, but about one magnetic run in fifty ended in another state."}, "notes": ["A learned potential took the relaxation's first steps, and DFT finished it. No distortion of lower symmetry was looked for, except any that an order of spins or orbitals brings, so the crystal may be unstable against one.", "The hull is built from a list of measured and predicted phases of these elements, in the same method. Most of those were relaxed by a learned potential and then loosely by DFT, which in a few left the potential's cell as it was.", "In our tests the cohesive energies of 22 transition metals missed by 0.4 eV per atom on average, and a compound carries its elements' errors in proportion.", "The formation energy leaves out zero-point energy, which matters with so much hydrogen.", "A label such as Ca1 counts that element's sites, in the structure's order.", "The formation energy is relative to fcc Ca, fcc Rh and H₂ molecules.", "The gap in r²SCAN is typically 20 to 30% too narrow, by our tests."], "values": {"formation_energy_eV_per_atom": -0.587, "energy_above_hull_meV_per_atom": 0, "cohesive_energy_eV_per_atom": 3.24, "band_gap_eV": 3.18, "gap_is_direct": false, "least_direct_gap_eV": 3.46, "density_g_per_cm3": 3.3, "volume_Å3_per_atom": 10.01, "magnetic_order": "none", "dimensions_of_bonding": 3, "is_polar": false, "nearest_neighbours_Å": {"Rh–H": 1.64, "Ca–H": 2.41}, "neighbours": {"Ca1": "12 H at 2.68 Å", "Ca2": "12 H (3 at 2.41, 6 at 2.45 and 3 at 2.58 Å) [CaH₁₂ cuboctahedron]", "Rh": "6 H (3 at 1.64 and 3 at 1.65 Å) [RhH₆ octahedron]", "H1": "1 Rh at 1.65 Å and 3 Ca (2 at 2.45 and 1 at 2.58 Å)", "H2": "1 Rh at 1.64 Å and 3 Ca (1 at 2.41 and 2 at 2.68 Å)"}, "shortest_distances_of_other_pairs_Å": {"Ca–Rh": 2.97, "Ca–Ca": 3.61}, "lowest_mixture_of_other_formulas": [{"formula": "Ca4Rh3H12", "space_group": "Im-3m", "share_of_atoms": 0.559, "formation_energy_eV_per_atom": -0.673, "structure_is_from": "the Materials Project"}, {"formula": "Ca2RhH6", "space_group": "Fm-3m", "share_of_atoms": 0.265, "formation_energy_eV_per_atom": -0.647, "structure_is_from": "Alexandria"}, {"formula": "H2", "share_of_atoms": 0.176}], "energy_above_that_mixture_meV_per_atom": -40}, "structure": {"cell": {"a": 4.905, "c": 8.162}, "sites": [["Ca", "1a", 0, 0, 0], ["Ca", "2d", "1/3", "2/3", 0.3625], ["Rh", "2d", "1/3", "2/3", 0.748], ["H", "6i", 0.1739, 0.8261, 0.632], ["H", "6i", 0.4887, 0.5113, 0.8681]], "relaxed_in": "r²SCAN", "before_relaxation": {"source": "a guess, made by putting other elements into another crystal's structure, and relaxing or resizing it with learned potentials", "space_group": "C2", "cell": {"a": 8.573, "b": 4.947, "c": 8.092, "beta": 90.04}, "sites": [["Ca", "2a", 0, 0, 0], ["Ca", "4c", 0.1665, 0.5126, 0.6409], ["Rh", "4c", 0.1669, 0.5133, 0.2518], ["H", "4c", 0.0146, 0.5112, 0.1286], ["H", "4c", 0.0874, 0.2753, 0.3688], ["H", "4c", 0.087, 0.7511, 0.3691], ["H", "4c", 0.1747, 0.013, 0.6304], ["H", "4c", 0.2434, 0.2841, 0.1292], ["H", "4c", 0.2433, 0.7412, 0.1281]]}}, "notes_on_the_results": {"notes": ["The crystal's relaxation began in space group C2 with 17 atoms in the primitive cell, and ended within 0.03 Å of the higher symmetry of space group P-3m1.", "Through its 12 H, Ca1 shares edges with 12 Ca and 6 Rh. Through its 12 H, Ca2 shares faces with 3 Ca and 4 Rh, edges with 3 Ca, and corners with 6 Ca. Through its 6 H, Rh shares faces with 4 Ca, and edges with 3 Ca.", "No other structure of this formula was found to lie lower.", "No moments survive from a start with parallel spins.", "The band gap is indirect, from A to a point near k = (0, 0.45, 0.17). The least direct gap lies at M. Here k is in the reciprocal axes of the conventional cell."]}, "run_times": {"relaxation_and_ground_state": ["The learned potential PET-MAD, first guess at the structure, which DFT may not use (17 atoms): 16 s on 4 vCPUs (Intel Xeon).", "r²SCAN single point (17 atoms, 64 k-points, spin-polarised): 15 s on 4 vCPUs (Intel Xeon).", "r²SCAN relaxation, 2 runs (17 atoms): 11 s (256 k-points, 2 steps) and 12 s (64 k-points, 9 steps) on 16 vCPUs (AMD EPYC).", "r²SCAN single point with band energies (17 atoms, 64 k-points, bands at 113 k-points): 9 s on 16 vCPUs (AMD EPYC).", "r²SCAN single point with band energies, 2 runs (17 atoms, 64 k-points): 10 s (bands at 33 k-points) and 10 s (bands at 25 k-points) on 4 vCPUs (Intel Xeon).", "Together these used 12 vCPU-minutes."]}}